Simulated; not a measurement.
{"property": "adsorption energy", "adsorbate": "H2S", "adsorbate_name": "hydrogen sulfide", "adsorbate_formula": "H2S", "surface": "TiN(111), with a full layer of O in the places of the next N, and H on one O in three", "series": ["Adsorption of the hydrides of Si, P, S and Cl on TiN(111), with a full layer of O in the places of the next N, and H on one O in three, changing the element", "Adsorption of H2S and the thiols, RSH, on TiN(111), with a full layer of O in the places of the next N, and H on one O in three, changing the group R", "Adsorption of H2S on the metals, nitrides and oxides that meet in selective deposition, changing the surface", "Adsorption of H2S on TiN(111), changing how the surface is ended"], "definition": "The energy of the slab with one adsorbate, less those of the relaxed clean slab and the free adsorbate, so that a negative one means binding. It has no zero-point, thermal or spin–orbit term.", "method": "Plane-wave PAW DFT, with a dipole correction and Gaussian smearing of 0.2 eV, extrapolated to none. r²SCAN+rVV10 relaxed the slabs at a cutoff of 570 eV with a shifted 2×2 mesh, and their energies are single points with a shifted 3×3 mesh. rev-vdW-DF2 and vdW-DF2 each relaxed the lowest structure and its references again, with no search of its own (so a looser form may be lower in it) and with the slab scaled to its own lattice, at 510 eV (570 for vdW-DF2). The free adsorbate is in a box, at Γ with 0.01 eV of smearing. The DFT code's cutoffs are the middle of a smooth edge, and its single points have its search for lower electronic states. The slab's runs have no spin.", "slab": "The slab was cut from the bulk crystal, with 7 atomic layers, of which 4 are Ti. The lowest 3 are held at the bulk's places. A held layer of O covers its back. Its cell has 48 Ti, 36 N, 24 O and 4 H, and one adsorbate on one side, which is 1.08 per nm².", "search": "The learned potential PET-MAD with D3 and another learned potential proposed poses from 208 starts and 24 further moves. DFT took a few steps in 10 trials, and went on to relax 4. The search was for the whole molecule, and didn't look for its reactions, whose products may lie much lower. Starts were put in contact, so a barrier may lie between the gas and a structure here.", "known_errors": "This sort of face wasn't checked against measurements. On others r²SCAN+rVV10 mostly bound small adsorbates too strongly, with mean errors of 23% for atoms, radicals and CO on bare metals, 31% for other molecules there and 41% on bare conducting compounds. Against the RPA on its own structures, on Cu, Ru, Mo and TiN, r²SCAN+rVV10 bound molecules more strongly by 0.42 eV on average (44%, in 38 cases), and atoms and radicals by 0.45 eV (12%, in 17). rev-vdW-DF2 did so by 21% and 13%. In 70 random cases, two searches that were at least as thorough as this one differed by over 0.05 eV in five (by up to 1.2 eV, or about 50%), and in a sixth only one of them found a minimum with the molecule whole. So a lower structure is missed in a few per cent or more. In 25 cases, 1.3 to 2 times the area moved the energy by 0.02 eV on average (1%), and 0.19 at most. On ten metallic faces two more held layers moved CO's and O's energies by 0.06 eV on average (2%), and by 0.13 at most.", "notes": ["The full, ordered layer is an idealised ending."], "adsorption_energy_eV": {"r²SCAN+rVV10": -0.5, "rev-vdW-DF2": -0.47, "vdW-DF2": -0.42}, "agreement": "The 3 functionals agree on the sign. They span 0.08 eV, or 16% of r²SCAN+rVV10's value.", "log10_of_the_desorption_rate_per_s": {"about": "Only an estimate, which takes the binding energy for the barrier. Its prefactor of 1e15 per second is assumed, and could be off by two or three powers of ten. Each 0.1 eV of error in the energy is about another, and r²SCAN+rVV10 mostly binds too strongly, so the true rate is probably higher, and may lie outside the range. A reaction may come first.", "150 °C": {"r²SCAN+rVV10": 9, "range_over_the_functionals": [9, 10]}, "300 °C": {"r²SCAN+rVV10": 11, "range_over_the_functionals": [11, 11]}}, "in_r²SCAN+rVV10": {"geometry": {"about": "A bond here is a distance within 0.4 Å of the sum of two covalent radii, or 0.3 Å with H.", "binding": "No atom of it is within bonding distance of the surface. It donates 2 hydrogen bonds and accepts 1 hydrogen bond.", "hydrogen_bonds_ang": [{"adsorbate S–H···O": 2.17}, {"adsorbate S–H···O": 2.17}, {"surface O–H···S": 2.28}], "height_of_its_lowest_S_over_the_outermost_O_ang": 2.81, "its_most_changed_bonds_free_and_adsorbed_ang": {"S–H": [[1.341, 1.351], [1.341, 1.351]]}, "largest_move_in_the_slab_but_for_H_ang": {"Ti": 0.02}, "shortest_distance_to_its_periodic_images_ang": 8.74}, "parts_of_the_energy_eV": {"straining_the_slab": 0.03, "straining_the_adsorbate": 0.01, "joining_the_two_in_those_shapes": -0.54}, "rVV10's_term_within_the_whole_eV": -0.15, "bader_charges_e": {"net_on_the_adsorbate's_atoms": 0.03, "at_its_closest_bonds_before_and_after": {"adsorbate H (which had bonds to 1 S)": [-0.03, 0.05], "surface O (which had bonds to 3 Ti)": [-1.23, -1.24], "surface H (which had bonds to 1 O)": [0.61, 0.61], "adsorbate S (which had bonds to 2 H)": [0.06, -0.07]}}, "dipole_of_the_free_adsorbate_debye": 1.01, "work_function_clean_and_covered_eV": [3.53, 3.92], "d_band_centre_of_the_clean_site_from_the_fermi_level_eV": {"Ti": 0.76}, "vibrations": {"about": "Harmonic and unscaled. The slab is fixed. Modes against the surface are rough, and those under 100 cm⁻¹ aren't listed.", "free_per_cm": [2717, 2702, 1202], "adsorbed_per_cm": [2604, 2598, 1191, 440, 400, 164, 119], "change_of_zero_point_energy_on_adsorption_eV": 0.06}, "structure": {"about": "In Å, from the slab's nearest atom, with z along the outward normal.", "cell_ang": [[10.347, 0.0, 0.0], [-5.174, 8.961, 0.0], [0.0, 0.0, 27.0]], "adsorbate": ["S 1.81 0.14 2.84", "H 2.39 -0.78 2.04", "H 0.73 0.17 2.03"], "nearest_atoms_of_the_slab": ["O 0.00 0.00 0.00", "O 2.58 -1.49 0.00", "H 2.52 1.39 1.06", "O 2.58 1.49 0.09", "Ti 3.49 -0.06 -1.04", "Ti 0.79 1.50 -1.04", "H -0.01 -3.00 1.07", "Ti 0.90 -1.43 -1.03", "O 5.17 0.00 -0.01", "O 0.00 2.98 -0.01", "H 5.18 -3.01 1.07", "H -2.61 1.49 1.07", "O 0.00 -2.99 0.10"]}}, "as_the_other_functionals_relaxed_it": {"rev-vdW-DF2": {"lattice_longer_by_percent": 0.1, "distance_from_its_H_to_Ti_ang": 3.38}, "vdW-DF2": {"lattice_longer_by_percent": 2.5, "binding": "No atom of it is within bonding distance of the surface. It accepts 1 hydrogen bond.", "distance_from_its_H_to_O_ang": 2.37}}, "orbital_levels_from_the_vacuum_eV": {"about": "An empty level within 1.2 eV of the vacuum is left out.", "r²SCAN+rVV10": {"free_adsorbate": {"highest_filled": -6.54}}}, "runs_below": "They are those on the slab with its adsorbate, and any that ran out of memory. The references' had like inputs, and are left out with their warnings. The first steps were stopped after six on purpose, which the DFT code can call a failure.", "run_times": ["relaxations with a learned potential, and not DFT (115 atoms): 26 s on one shared H100.", "search for poses with the learned potential PET-MAD-S 1.6.0 and D3 (115 atoms): 994 s on 16 vCPUs (AMD EPYC).", "r²SCAN+rVV10 first steps from several poses in the DFT code, 3 runs (115 atoms): 634 to 1,199 s each on 8 vCPUs (AMD EPYC).", "r²SCAN+rVV10 relaxation, 2 runs (115 atoms): 438 to 500 s each on 8 vCPUs (AMD EPYC, Intel Xeon).", "r²SCAN+rVV10 forces at displaced structures, for vibrations, in the DFT code (115 atoms): 1,059 s on 8 vCPUs (AMD EPYC).", "r²SCAN+rVV10 single point, 2 runs (115 atoms): 556 to 733 s each on 8 vCPUs (AMD EPYC).", "rev-vdW-DF2 relaxation (115 atoms): 189 s on 8 vCPUs (AMD EPYC).", "rev-vdW-DF2 single point (115 atoms): 137 s on 8 vCPUs (AMD EPYC).", "vdW-DF2 relaxation (115 atoms): 197 s on 8 vCPUs (AMD EPYC).", "vdW-DF2 single point (115 atoms): 150 s on 8 vCPUs (AMD EPYC)."]}